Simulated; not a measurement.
{"formula": "URu2Si2", "space_group": "I4/mmm", "property": "a calculation that gave no result", "of": "the optical frequencies, with the atoms that move in each", "method": {"name": "lattice dynamics at Γ, starting from the crystal as relaxed in HSEsol", "program": "our DFT code", "in_general": "The harmonic frequencies at the zone centre of the primitive cell are calculated in the ground state's own method and magnetic order, for a metal or an insulator. They leave out the longitudinal shift, anharmonicity and the rest of the zone, so they can't show that a crystal is stable. Against 15 or more crystals' measurements, r²SCAN's and HSE06's highest frequency was typically 2 or 3% off, more if soft. Our DFT code gives the force constants, or VASP the forces on displaced atoms, from which our own scripts take them. The scripts impose the crystal's symmetry and the acoustic sum rule, and find the modes."}, "notes": ["Its times may leave out other runs that it had begun."], "structure": {"cell": {"a": 4.128, "c": 9.45}, "sites": [["U", "2a", 0, 0, 0], ["Ru", "4d", 0, 0.5, 0.25], ["Si", "4e", 0, 0, 0.3684]], "relaxed_in": "HSEsol", "starting_structure": "a measured one from the Crystallography Open Database"}, "notes_on_the_results": {"notes": ["It was stopped before it finished."]}, "run_times": {"this_calculation": ["Our DFT code, HSEsol finite-difference Γ-point phonons with their ground state, unfinished (5 atoms, 1,176 k-points, spin-polarised): 10 h on 32 vCPUs (AMD EPYC)."]}}